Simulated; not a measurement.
{"formula": "RhAu2In2Bi2", "space_group": "C2/m", "property": "orbital make-up of the electronic states", "method": {"name": "r²SCAN, with Löwdin's projections of the states", "program": "our DFT code", "known_error": "In our tests on 61 crystals, our DFT code and VASP agreed within 0.05 eV on a centre and 1 point on a share nine times in ten, but another choice of orbitals often changes a share by 10 to 60% of itself, and typically moves a centre by 0.1 eV, or by 0.3 for an early metal's d and 0.7 for a metal's p."}, "notes": ["Our DFT code projects the states on free atoms' orbitals, made orthogonal by Löwdin's method, and our own script averages over energy, so counts and shares are approximate.", "A shell's centre is the mean energy of the middle 80% of its filled states, over all its element's atoms, and its marks are the means around their 10% and 90% points. Its count includes its share of the bonds, so a formally empty shell has one too.", "Energies are from the Fermi level, and states are counted down to −12 eV, or −17 for In 5s, In 5p, Bi 6s and Bi 6p. A shell may have gaps between its marks, so its centre is a mean and needn't be a level. Weight in a distant band can pull a mark far out, and the centre too.", "Densities of states are of both spins, and are converged to about 5%, except beside narrow peaks and in dips. Those at the Fermi level are averaged over about 0.1 eV, so beside a steep edge they take in its tail.", "The rest of the states lies in shells that aren't named, such as most elements' outer s, or in no orbital, as between the atoms. Most metals' empty p shells aren't projected on, so their neighbours' counts and shares take in part of that weight.", "These states are calculated without spin–orbit coupling, which would split Au 5d, Bi 6p and In 5p."], "structure": {"cell": {"a": 13.425, "b": 4.223, "c": 6.884, "beta": 120.86}, "sites": [["Rh", "2a", 0, 0, 0], ["Au", "4i", 0.2494, 0, 0.2438], ["In", "4i", 0.3864, 0, 0.0437], ["Bi", "4i", 0.1066, 0, 0.4627]], "relaxed_in": "r²SCAN", "starting_structure": "a calculated one from the Alexandria database"}, "values": {"filled_shells": {"Rh 4d": {"electrons_per_atom": 8.5, "centre_eV": -2.22, "lower_mark_eV": -4.3, "upper_mark_eV": -0.9}, "Au 5d": {"electrons_per_atom": 9.6, "centre_eV": -4.83, "lower_mark_eV": -5.7, "upper_mark_eV": -3.6}, "In 5s": {"electrons_per_atom": 1.4, "centre_eV": -5.39, "lower_mark_eV": -7.5, "upper_mark_eV": -1.3}, "In 5p": {"electrons_per_atom": 1.8, "centre_eV": -3.37, "lower_mark_eV": null, "upper_mark_eV": -0.6}, "Bi 6s": {"electrons_per_atom": 1.8, "centre_eV": -10.94, "lower_mark_eV": -12.2, "upper_mark_eV": -5.0}, "Bi 6p": {"electrons_per_atom": 3.2, "centre_eV": -2.92, "lower_mark_eV": -6.0, "upper_mark_eV": -0.6}}, "states_at_the_fermi_level_per_eV_per_atom": 0.37, "mean_states_per_eV_per_atom_in_ranges_from_the_fermi_level": {"−1.5 to 0 eV": 0.58, "−0.3 to 0 eV": 0.43, "0 to 0.3 eV": 0.34, "0 to 1.5 eV": 0.37}, "shares_at_the_fermi_level_percent": {"Bi 6p": 32, "In 5p": 22, "Rh 4d": 20, "In 5s": 8, "Au 5d": 7, "Bi 6s": 3, "the rest": 8}, "states_at_the_fermi_level_per_eV_per_atom_of_its_element": {"Rh 4d": 0.51, "Au 5d": 0.089, "In 5s": 0.11, "In 5p": 0.28, "Bi 6s": 0.045, "Bi 6p": 0.42}}, "ground_state": {"method": "r²SCAN", "program": "our DFT code", "energy_above_hull_meV_per_atom": 46, "magnetic_order": "none"}, "notes_on_the_results": {"notes": ["Part of In 5p lies far down, among the s bands, which pull its lower mark down to −8.0 eV, so that isn't given as a value.", "Within 1.5 eV of the Fermi level the density of states, per eV and atom and averaged over about 0.1 eV, is highest (0.83) at the lower end of that range. Within 1.5 eV of the Fermi level it is lowest (0.33) at +0.75 eV."]}, "run_times": {"this_property": ["Our DFT code, r²SCAN single point with density of states (7 atoms, 486 k-points, 3,179-point k-mesh for the density of states): 39 s on 16 vCPUs (AMD EPYC)."]}}